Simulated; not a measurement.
{"formula": "Na2TlCeI6", "space_group": "R3", "property": "Bader charges", "method": {"name": "r²SCAN+U (U = 1 eV on Ce), with Bader's analysis of the density", "program": "our DFT code", "known_error": "In our tests on over 100 crystals, our DFT code's and VASP's mean charges of an element differed by 0.01 e in the median, and by about 0.3 e at most, in perchlorates, where our DFT code's match a calculation with all the electrons."}, "notes": ["A Bader charge is not an oxidation state: in a salt it's usually smaller, and in an alloy it also counts how the atoms share the space.", "Our own script averages the atoms' charges, and gives any maximum of the density on a bond between two like atoms of a non-metal or metalloid to those atoms.", "The values leave out spin–orbit coupling.", "The remaining notes are on the crystal's structure and ground state.", "In our tests on UO₂, CeO₂ and CeF₃, the gap in r²SCAN+U was about 1 to 3 eV too narrow (against the measured gaps in Chen and Kaltsoyannis, J. Phys. Chem. C 126, 11426, 2022; Lukens et al., Chemical Science, 2023; and Itoh et al., Journal of Luminescence, 2009).", "r²SCAN+U can choose the wrong magnetic order, or give one to a crystal that really has none."], "caution": "The crystal's structure or ground state is in some doubt; see the notes after the results.", "values": {"mean_charges_e": {"Na": 0.87, "Tl": 0.63, "Ce": 1.88, "I": -0.71}, "mean_basin_volumes_Å3": {"Na": 10.6, "Tl": 34.6, "Ce": 22.8, "I": 57.0}}, "structure": {"cell": {"a": 8.155, "c": 22.458}, "sites": [["Na", "3a", 0, 0, 0], ["Na", "3a", 0, 0, 0.4889], ["Tl", "3a", 0, 0, 0.1889], ["Ce", "3a", 0, 0, 0.6768], ["I", "9b", -0.002, 0.3396, 0.4167], ["I", "9b", 0.0148, 0.6275, 0.2543]], "relaxed_in": "r²SCAN+U (U = 1 eV on Ce)", "starting_structure": "a calculated one from the Alexandria database"}, "ground_state": {"method": "r²SCAN+U", "program": "our DFT code", "energy_above_hull_meV_per_atom": 25, "magnetic_order": "ferromagnetic", "kind_of_order_is_decided_in_this_method": false}, "notes_on_the_results": {"notes": ["The basins leave out 2% of the cell, where the density is under 0.001 electrons per bohr³.", "The remaining notes are on the crystal's structure and ground state.", "The magnetic order is undecided, since the lowest states are too close to rank with confidence. The spins lie 8.2 Å or more apart and hardly couple, so they would be paramagnetic at all but the lowest temperatures."]}, "run_times": {"this_property": ["Our DFT code, r²SCAN+U single point with Bader charges (10 atoms, 98 k-points, spin-polarised): 62 s on 16 vCPUs (Intel Xeon)."]}}